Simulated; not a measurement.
{"formula": "Mg2RhZn", "space_group": "Pm", "property": "relaxed structure and formation energy", "method": {"name": "r²SCAN", "program": "dft", "known_error": "On alloys and other crystals with few anions or none in our tests, it missed measured formation enthalpies by 0.05 eV per atom and volumes by 1.5% on average. Its competing phases and elements may have used any of our builds. Put on one zero, their energies agreed within 0.13 meV per atom in nine of ten, but about one magnetic run in fifty ended in another state."}, "notes": ["A learned potential took the relaxation's first steps, and DFT finished it. No distortion of lower symmetry was looked for, except any that an order of spins or orbitals brings, so the crystal may be unstable against one.", "The hull is built from a list of measured and predicted phases of these elements, in the same method. Most of those were relaxed by a learned potential and then loosely by DFT, which in a few left the potential's cell as it was.", "In our tests the cohesive energies of 22 transition metals missed by 0.4 eV per atom on average, and a compound carries its elements' errors in proportion.", "The states at the Fermi level are averaged over about 0.1 eV.", "A label such as Mg1 counts that element's sites, in the structure's order.", "The formation energy is relative to hcp Mg, fcc Rh and hcp Zn."], "values": {"formation_energy_eV_per_atom": -0.374, "energy_above_hull_meV_per_atom": 49, "cohesive_energy_eV_per_atom": 2.96, "band_gap_eV": 0.0, "states_at_fermi_level_per_eV_per_atom": 0.3, "unenhanced_sommerfeld_coefficient_mJ_per_K2_per_mol_of_atoms": 0.72, "density_g_per_cm3": 5.7, "volume_Å3_per_atom": 15.81, "magnetic_order": "none", "dimensions_of_bonding": 3, "is_polar": true, "nearest_neighbours_Å": {"Mg–Zn": 2.59, "Rh–Zn": 2.6, "Mg–Rh": 2.68}, "neighbours": {"Mg1": "4 Zn (1 at 2.59, 2 at 2.90 and 1 at 3.18 Å), 4 Rh (2 at 2.68, 1 at 2.73 and 1 at 2.80 Å) and 4 Mg (2 at 2.90, 1 at 3.03 and 1 at 3.05 Å)", "Mg2": "4 Rh (2 at 2.72, 1 at 2.87 and 1 at 2.90 Å), 4 Zn (1 at 2.73, 1 at 2.75 and 2 at 2.83 Å) and 4 Mg (2 at 2.94, 1 at 3.03 and 1 at 3.05 Å) [distorted anticuboctahedron]", "Mg3": "4 Rh (1 at 2.72 and 3 at 2.77 Å), 4 Mg (1 at 2.76, 2 at 2.94 and 1 at 3.03 Å) and 4 Zn (2 at 2.83, 1 at 2.93 and 1 at 3.16 Å)", "Mg4": "4 Zn (2 at 2.61 and 2 at 2.76 Å), 3 Rh (1 at 2.69 and 2 at 2.91 Å) and 4 Mg (1 at 2.76, 2 at 2.90 and 1 at 3.03 Å)", "Rh1": "3 Zn (2 at 2.62 and 1 at 2.71 Å) and 8 Mg at 2.73 to 2.91 Å", "Rh2": "4 Zn (1 at 2.60, 2 at 2.90 and 1 at 3.15 Å) and 7 Mg at 2.68 to 2.77 Å", "Zn1": "8 Mg (7 at 2.59 to 2.83 and 1 at 3.18 Å) and 3 Rh (1 at 2.71 and 2 at 2.90 Å)", "Zn2": "4 Rh (1 at 2.60, 2 at 2.62 and 1 at 3.15 Å) and 8 Mg at 2.76 to 3.16 Å [distorted anticuboctahedron]"}, "shortest_distances_of_other_pairs_Å": {"Rh–Rh": 3.47, "Zn–Zn": 3.68}, "lowest_mixture_of_other_formulas": [{"formula": "Mg2Rh", "space_group": "I4/mmm", "share_of_atoms": 0.5, "formation_energy_eV_per_atom": -0.429, "structure_is_from": "the Materials Project"}, {"formula": "Mg2RhZn3", "space_group": "R-3m", "share_of_atoms": 0.5, "formation_energy_eV_per_atom": -0.399, "structure_is_from": "Alexandria"}], "energy_above_that_mixture_meV_per_atom": 40}, "structure": {"cell": {"a": 5.253, "b": 4.429, "c": 5.48, "beta": 97.44}, "sites": [["Mg", "1a", 0, 0, 0], ["Mg", "1a", 0.4604, 0, 0.7186], ["Mg", "1b", 0.2277, 0.5, 0.4136], ["Mg", "1b", 0.7257, 0.5, 0.1886], ["Rh", "1a", 0.9337, 0, 0.498], ["Rh", "1b", 0.2624, 0.5, 0.9127], ["Zn", "1a", 0.4681, 0, 0.2186], ["Zn", "1b", 0.7909, 0.5, 0.6974]], "relaxed_in": "r²SCAN", "before_relaxation": {"source": "a calculated one from the Alexandria database", "space_group": "Pm", "cell": {"a": 5.311, "b": 4.475, "c": 5.514, "beta": 97.17}, "sites": [["Mg", "1a", 0, 0, 0], ["Mg", "1a", 0.4593, 0, 0.7185], ["Mg", "1b", 0.2256, 0.5, 0.4165], ["Mg", "1b", 0.7256, 0.5, 0.1928], ["Rh", "1a", 0.9319, 0, 0.4965], ["Rh", "1b", 0.2647, 0.5, 0.9171], ["Zn", "1a", 0.4683, 0, 0.2193], ["Zn", "1b", 0.7904, 0.5, 0.7012]]}}, "notes_on_the_results": {"notes": ["The crystal lies 49 meV per atom above another structure of this formula, one from OQMD in space group Cmcm. That structure has a formation energy of −0.423 eV per atom and 16.5 Å³ per atom, and is listed with 8 atoms in its primitive cell. On its own mesh of k-points, that structure's gap is zero in r²SCAN.", "No lower state came from starting with parallel or opposed spins."]}, "run_times": {"relaxation_and_ground_state": ["The learned potential PET-MAD, first guess at the structure, which DFT may not use (8 atoms): 10 s on 4 vCPUs (AMD EPYC).", "r²SCAN single point, 8 runs (8 atoms): from 13 s (250 k-points, light settings) to 36 s (250 k-points, spin-polarised, light settings) on 4 vCPUs (Intel Xeon), summing to 3.3 min.", "r²SCAN single point, 5 runs: from 6 s to 14 s (both of those: 16 atoms, 140 k-points, spin-polarised, light settings) on 16 vCPUs, summing to 53 s.", "r²SCAN relaxation, 2 runs (8 atoms): 10 s (672 k-points, 5 steps) and 13 s (320 k-points, 6 steps) on 16 vCPUs.", "r²SCAN single point with band energies (8 atoms, 336 k-points, bands at 468 k-points): 16 s on 16 vCPUs (Intel Xeon).", "Together these used 39 vCPU-minutes."]}}